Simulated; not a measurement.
{"formula": "Na3Bi", "space_group": "Fm-3m", "property": "refractive index and optical absorption", "method": {"name": "r²SCAN+rVV10 by independent particles, moved to HSE06's gap, without excitons, local fields, phonons or spin–orbit coupling", "program": "dft", "known_error": "In our test on PbTe, whose gap spin–orbit coupling nearly closes, this method falsely made it a solar cell of 28% efficiency."}, "notes": ["The remaining notes are on the crystal's structure and ground state.", "Without spin–orbit coupling, the gap in r²SCAN+rVV10 of a compound of Pb, Bi or Po can be far wider than the real one, as it is in PbTe and Bi₂Te₃.", "With spin–orbit coupling a gap in r²SCAN+rVV10 is usually too narrow, so it needn't be nearer the real one than the gap without."], "caution": "Some of these results are doubtful; see the notes after them.", "structure": {"cell": {"a": 7.564}, "sites": [["Na", "4a", 0, 0, 0], ["Na", "8c", 0.25, 0.25, 0.25], ["Bi", "4b", 0.5, 0.5, 0.5]], "relaxed_in": "r²SCAN+rVV10", "starting_structure": "a calculated one from the Materials Cloud three-dimensional crystals database, as copied in the data set Massive Atomic Diversity"}, "values": {"refractive_index_at_long_wavelengths": 3.55, "electronic_permittivity": 12.6, "refractive_index_at_589_nm": 4.48, "abbe_number": null, "onset_of_direct_absorption_at_1_per_μm_eV": 0.37, "onset_above_band_gap_eV": 0.19, "onset_of_direct_absorption_at_10_per_μm_eV": 1.82, "direct_absorption_at_589_nm_per_μm": 33, "efficiency_of_an_ideal_solar_cell_0.5_μm_thick_by_direct_absorption_percent": 0.9}, "ground_state": {"method": "r²SCAN+rVV10", "program": "dft", "energy_above_hull_meV_per_atom": 10, "magnetic_order": "none"}, "notes_on_the_results": {"notes": ["Spin–orbit coupling takes much of HSE06's gap, so this spectrum, which lacks it, may be far from the real one.", "Every transition is moved down by 0.10 eV, which makes the least direct gap 0.18 eV, as in HSE06. That is also its band gap.", "The transition across r²SCAN+rVV10's least direct gap, at Γ, is allowed: its Kane energy 2|p|²/m is 9.90 eV, as a mean over polarisations. That is summed over the 3 transitions within about 0.03 eV of the lowest.", "Up to 7 eV, the mean ε₂, smoothed, has peaks of 22 at 2.7 eV and 14 at 4.0 eV.", "Light of 589 nm lies above the direct gap, so the index there is the real part of a complex one, which we haven't tested and which can change fast with the wavelength. The index doesn't rise from 656 nm to 486, where it is 4.27 and 4.10, so it has no Abbe number.", "Sunlight (AM1.5G) offers 69.0 mA/cm² above the band gap of 0.18 eV, of which a film 500 nm thick on a mirror, with no reflection at its front, absorbs 66.2. With only the radiative loss of a perfect absorber with that gap, a film's efficiency would be 0.9%.", "Spin–orbit coupling, which is left out, leaves little or no band gap, and may move the onsets too. A solar cell's efficiency could be far from this one.", "The onsets share the error of HSE06's gap. In our tests on 27 semiconductors to which it gave under 1 eV, HSE06 missed the measured gap by 0.2 eV on average.", "The remaining notes are on the crystal's structure and ground state.", "The crystal lies 10 meV per atom above another structure of this formula, a measured one (COD 1010291) in space group P6_3/mmc."]}, "run_times": {"this_property": ["HSE06 single point with band energies, 3 runs (4 atoms, 5×5×5 k-mesh): from 8 s to 10 s (both of those: bands at 2 k-points) on 16 vCPUs (AMD EPYC), summing to 27 s.", "r²SCAN+rVV10 single point with independent-particle optics, 2 runs (4 atoms, 7×7×7 k-mesh): 7 s (1 k-point for the optics, 6 empty bands) and 19 s (21 empty bands) on 4 vCPUs (AMD EPYC).", "Together these used 8.9 vCPU-minutes."]}}